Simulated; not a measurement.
{"formula": "Ni2VGa", "space_group": "Fm-3m", "property": "relaxed structure and ground state", "method": {"name": "PBE", "program": "VASP 6.6.1", "in_general": "The crystal is relaxed with density functional theory in VASP, a plane-wave PAW code, using PBE, a GGA functional, with spin. DFT starts from a learned potential's guess (PET-MAD or PET-OMat) where that lies near the starting structure, and from the starting structure too where the guess goes far. A few collinear magnetic orders are tried wherever a moment survives, and the relaxation keeps the starting symmetry unless such an order lowers it. All this is at 0 K, for perfectly ordered crystals, without zero-point energy, spin–orbit coupling, a Hubbard U or long-range dispersion forces. VASP gives the energies, forces and stresses, and our own optimiser moves the atoms and the cell, with the stress corrected for the finite cutoff."}, "values": {"volume_Å3_per_atom": 12.24, "density_g_per_cm3": 8.08, "formation_energy_eV_per_atom": -0.284, "band_gap_eV": 0.0, "magnetic_order": "none"}, "structure": {"cell": {"a": 5.807}, "sites": [["Ni", "8c", 0.25, 0.25, 0.25], ["V", "4a", 0, 0, 0], ["Ga", "4b", 0.5, 0.5, 0.5]], "relaxed_in": "PBE", "starting_structure": "a measured one from the Crystallography Open Database", "before_relaxation": {"space_group": "Fm-3m", "cell": {"a": 5.806}, "sites": [["Ni", "8c", 0.25, 0.25, 0.25], ["V", "4a", 0, 0, 0], ["Ga", "4b", 0.5, 0.5, 0.5]]}}, "measured": ["Measured at an unlisted temperature: a = 5.806 Å (Dopovidi Akademii Nauk Ukrains'koi RSR, page 1329, 1962; COD 1522462). The relaxed volume is 0.1% larger."], "notes_on_the_results": {"notes": ["Relaxed Ni₂VGa: space group Fm-3m, 4 atoms in the primitive cell, 12.24 Å³ per atom, 8.08 g/cm³", "Neighbours: Ni has 4 V at 2.51 Å, 4 Ga at 2.51 Å and 6 Ni at 2.90 Å. V has 8 Ni at 2.51 Å and 6 Ga at 2.90 Å. Ga has 8 Ni at 2.51 Å and 6 V at 2.90 Å.", "Formation energy: −0.284 eV per atom, from ferromagnetic fcc Ni (space group Fm-3m), bcc V (space group Im-3m) and α-Ga (space group Cmce).", "Magnetism: no moments. No lower state came from starting with parallel spins.", "Band gap (PBE): none, so it is a metal. The density of states at the Fermi level, averaged over about 0.1 eV, is 0.85 per eV per atom."]}, "run_times": {"this_calculation": ["VASP, PBE single point, 3 runs (4 atoms, light settings): from 17 s (8×8×8 k-mesh) to 24 s (8×8×8 k-mesh, spin-polarised) on 16 vCPUs, summing to 61 s.", "The learned potential PET-OMat, finite-difference Hessian to precondition DFT's relaxation, 2 runs (4 atoms): 8 s each on 4 vCPUs (Intel Xeon).", "VASP, PBE relaxation, 2 runs (4 atoms): 32 s (432 k-points, 3 steps) and 45 s (13×13×13 k-mesh, 2 steps) on 16 vCPUs.", "VASP, PBE single point with band energies (4 atoms, 1,024 k-points, bands at 96 k-points): 34 s on 16 vCPUs (AMD EPYC).", "Together these used 47 vCPU-minutes."]}}